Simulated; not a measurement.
{"formula": "YNi5As2", "space_group": "Immm", "property": "relaxed structure and formation energy", "method": {"name": "r²SCAN", "program": "dft", "known_error": "On magnetic metals in our tests, it missed measured formation enthalpies by 0.08 eV per atom and volumes by 2% on average. Its competing phases and elements may have used any of our builds. Put on one zero, their energies agreed within 0.13 meV per atom in nine of ten, but about one magnetic run in fifty ended in another state."}, "notes": ["A learned potential took the relaxation's first steps, and DFT finished it. No distortion of lower symmetry was looked for, except any that an order of spins or orbitals brings, so the crystal may be unstable against one.", "The hull is built from a list of measured and predicted phases of these elements, in the same method. Most of those were relaxed by a learned potential and then loosely by DFT, which in a few left the potential's cell as it was.", "In our tests the cohesive energies of 22 transition metals missed by 0.4 eV per atom on average, and a compound carries its elements' errors in proportion.", "The states at the Fermi level are averaged over about 0.1 eV.", "A label such as Ni1 counts that element's sites, in the structure's order.", "The formation energy is relative to hcp Y (ferromagnetic in r²SCAN, unlike the real metal; the moments lower that metal by about 40 meV per Y atom), ferromagnetic fcc Ni and black As (not its usual form).", "Our list of phases has no other structure of this formula, so none was compared."], "caution": "Some of these results are doubtful; see the notes after them.", "values": {"formation_energy_eV_per_atom": -0.508, "energy_above_hull_meV_per_atom": 66, "cohesive_energy_eV_per_atom": 4.65, "band_gap_eV": 0.0, "states_at_fermi_level_per_eV_per_atom": 0.69, "unenhanced_sommerfeld_coefficient_mJ_per_K2_per_mol_of_atoms": 1.62, "density_g_per_cm3": 7.97, "volume_Å3_per_atom": 13.86, "magnetic_order": "ferromagnetic", "kind_of_order_is_decided_in_this_method": true, "net_moment_μB_per_formula_unit": 1.53, "dimensions_of_bonding": 3, "is_polar": false, "nearest_neighbours_Å": {"Ni–As": 2.26, "Y–As": 2.93}, "neighbours": {"Y": "4 As at 2.93 Å and 10 Ni (8 at 3.06 and 2 at 3.29 Å)", "Ni1": "2 As at 2.26 Å (180° apart), 8 Ni at 2.57 Å and 2 Y at 3.29 Å", "Ni2": "3 As (1 at 2.28 and 2 at 2.44 Å), 6 Ni at 2.44 to 2.83 Å and 2 Y at 3.06 Å", "As": "7 Ni (1 at 2.26, 2 at 2.28 and 4 at 2.44 Å) and 2 Y at 2.93 Å"}, "shortest_distances_of_other_pairs_Å": {"Y–Y": 3.74}, "lowest_mixture_of_other_formulas": [{"formula": "Y6Ni20As13", "space_group": "P-6", "share_of_atoms": 0.696, "formation_energy_eV_per_atom": -0.731, "structure_is_by_analogy": true}, {"formula": "Ni", "share_of_atoms": 0.268}, {"formula": "YAs", "space_group": "Fm-3m", "share_of_atoms": 0.036, "formation_energy_eV_per_atom": -1.816, "structure_is_from": "the Materials Project"}], "energy_above_that_mixture_meV_per_atom": 66}, "structure": {"cell": {"a": 3.741, "b": 6.574, "c": 9.02}, "sites": [["Y", "2a", 0, 0, 0], ["Ni", "2d", 0.5, 0, 0.5], ["Ni", "8l", 0, 0.1859, 0.3583], ["As", "4j", 0.5, 0, 0.2494]], "relaxed_in": "r²SCAN", "before_relaxation": {"source": "a calculated one from the Alexandria database", "space_group": "Immm", "cell": {"a": 3.766, "b": 6.641, "c": 9.099}, "sites": [["Y", "2a", 0, 0, 0], ["Ni", "2d", 0.5, 0, 0.5], ["Ni", "8l", 0, 0.1867, 0.3579], ["As", "4j", 0.5, 0, 0.2497]]}}, "notes_on_the_results": {"notes": ["Through its 4 As, Y shares edges with 2 Y and 4 Ni, and corners with 20 Ni. Through its 2 As, Ni1 shares corners with 4 Y and 12 Ni (Ni–As–Ni 66 to 115°). Through its 3 As, Ni2 shares edges with 1 Y and 3 Ni, and corners with 4 Y and 12 Ni (Ni–As–Ni 66 to 133°).", "DFT often gives a metal weak moments that the real one lacks, so this one's may not be real."]}, "run_times": {"relaxation_and_ground_state": ["The learned potential PET-OMat, first guess at the structure, which DFT may not use (8 atoms): 9 s on 4 vCPUs (AMD EPYC).", "r²SCAN single point, 11 runs (8 atoms): from 9 s (288 k-points, light settings) to 40 s (288 k-points, spin-polarised, light settings) on 4 vCPUs (AMD EPYC), summing to 4.1 min.", "r²SCAN single point (8 atoms, 864 k-points, spin-polarised): 17 s on 16 vCPUs (AMD EPYC).", "r²SCAN relaxation, 2 runs (8 atoms): 14 s (864 k-points, 6 steps) and 17 s (320 k-points, spin-polarised, 5 steps) on 16 vCPUs (AMD EPYC).", "r²SCAN single point, 7 runs (16 atoms, 144 k-points, spin-polarised, light settings): 38 s to 2.3 min each on 16 vCPUs (AMD EPYC), summing to 8.1 min.", "r²SCAN single point with band energies (8 atoms, 864 k-points, bands at 353 k-points, spin-polarised): 26 s on 16 vCPUs (AMD EPYC).", "Together these used 2.8 vCPU-hours."]}}